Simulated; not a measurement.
{"formula": "Na2BeGeO4", "space_group": "P2_1/c", "property": "phonon spectrum", "method": {"name": "harmonic phonons by finite displacements in r²SCAN", "program": "The DFT code for the forces and phonopy 4.13 for the interpolation, with our own scripts for the force constants and sums", "known_error": "In our tests of r²SCAN on insulators without moments, the highest optical frequency at Γ, without any longitudinal shift, was typically 1.3% from the measured one (91 crystals) and the entropy at 298 K 1.2% (62), with nine in ten within about 6 and 4%, but one soft polar mode was 30% too low."}, "notes": ["The force constants are from frozen waves at 8 distinct wavevectors, on a superlattice that is at least 9 Å across.", "The LO–TO splitting is from Born charges and ε∞ found by perturbation theory with r²SCAN.", "The optical frequencies at Γ are without the shift of the longitudinal modes.", "On a superlattice under 10 Å across the displacements may be off by 5% or more, since it has few of the long waves on which they rest.", "The sums over the modes are given whether or not the crystal survives to each temperature, and leave out anharmonicity and thermal expansion.", "An instability between the calculated wavevectors could be missed, as could a weak one to a uniform strain.", "The Debye temperature is that of a Debye spectrum with the same mean frequency, and can lie far from the usual one, which rests on the sound waves.", "The dispersion's lines are in the reciprocal axes of the conventional cell, and run from Γ up to the wave that doubles the primitive cell. A point with * is interpolated, which is least sure for the lowest branches, and can make a real mode imaginary. At ζ = 0 the longitudinal modes have their shift for that direction. On a superlattice under 10 Å across, a low mode with * can be off by half or more, as one was in our test of HfVGe. Only the lowest and the highest modes are listed, and … stands for the rest.", "Wavevectors q are in the reciprocal axes of the conventional cell.", "The remaining notes are on the crystal's structure and ground state.", "The gap in r²SCAN is typically 20 to 30% too narrow, by our tests."], "structure": {"cell": {"a": 7.221, "b": 4.996, "c": 10.088, "beta": 90.29}, "sites": [["Na", "4e", 0.0009, 0.2096, 0.3906], ["Na", "4e", 0.2606, 0.6844, 0.3627], ["Be", "4e", 0.4995, 0.6566, 0.0871], ["Ge", "4e", 0.279, 0.1557, 0.1601], ["O", "4e", 0.0517, 0.2379, 0.1222], ["O", "4e", 0.3123, 0.6882, 0.6269], ["O", "4e", 0.3142, 0.218, 0.3306], ["O", "4e", 0.4545, 0.171, 0.5747]], "relaxed_in": "r²SCAN", "starting_structure": "a calculated one from the Materials Project"}, "values": {"has_imaginary_modes": false, "highest_frequency_cm-1": 987, "optical_frequencies_at_gamma_cm-1": [90, 104, 105, 111, 117, 124, 131, 135, 142, 152, 153, 158, 158, 164, 168, 169, 178, 181, 184, 190, 190, 194, 197, 203, 209, 209, 212, 214, 222, 236, 238, 239, 241, 256, 267, 272, 276, 278, 281, 284, 290, 293, 294, 303, 307, 326, 331, 336, 356, 356, 359, 365, 374, 391, 394, 401, 410, 416, 427, 481, 487, 491, 500, 505, 523, 558, 559, 650, 664, 680, 684, 687, 695, 705, 715, 717, 733, 759, 765, 767, 775, 779, 780, 786, 804, 809, 810, 823, 873, 882, 888, 906, 912], "highest_longitudinal_frequency_at_gamma_cm-1": 987, "frequencies_at_zone_boundary_cm-1": {"q = (0, 0, 1/2)": [59, 59, 63, 63, 88, 88, 125, 125, 133, 133, 139, 139, 150, 150, 153, 153, 162, 162, 177, 177, 185, 185, 194, 194, 198, 198, 200, 200, 209, 209, 220, 220, 232, 232, 249, 249, 267, 267, 276, 276, 283, 283, 286, 286, 292, 292, 307, 307, 335, 335, 347, 347, 357, 357, 368, 368, 398, 398, 415, 415, 421, 421, 492, 492, 496, 496, 513, 513, 558, 558, 658, 658, 686, 686, 694, 694, 713, 713, 726, 726, 764, 764, 775, 775, 784, 784, 806, 806, 817, 817, 874, 874, 894, 894, 908, 908], "q = (1/2, 0, 1/2)": [75, 75, 95, 95, 101, 101, 118, 118, 142, 142, 151, 151, 151, 151, 165, 165, 176, 176, 177, 177, 184, 184, 199, 199, 201, 201, 205, 205, 211, 211, 230, 230, 235, 235, 236, 236, 245, 245, 255, 255, 265, 265, 279, 279, 288, 288, 297, 297, 324, 324, 343, 343, 363, 363, 384, 384, 399, 399, 416, 416, 426, 426, 477, 477, 496, 496, 509, 509, 558, 558, 658, 658, 681, 681, 696, 696, 711, 711, 718, 718, 764, 764, 777, 777, 788, 788, 806, 806, 820, 820, 846, 846, 893, 893, 945, 945], "q = (1/2, 0, 0)": [77, 77, 90, 98, 100, 110, 118, 122, 133, 136, 144, 149, 150, 159, 164, 165, 166, 168, 174, 178, 191, 194, 195, 196, 197, 203, 206, 208, 217, 219, 224, 225, 233, 239, 241, 243, 244, 251, 255, 256, 266, 268, 271, 272, 281, 283, 303, 305, 313, 331, 342, 354, 354, 362, 374, 394, 394, 408, 409, 410, 427, 432, 470, 485, 491, 497, 501, 525, 558, 559, 651, 663, 678, 684, 691, 697, 705, 717, 718, 721, 761, 765, 774, 780, 787, 792, 805, 807, 810, 820, 831, 864, 887, 895, 912, 986], "q = (0, 1/2, 0)": [93, 93, 105, 105, 116, 116, 124, 124, 127, 127, 137, 137, 146, 146, 150, 150, 154, 154, 171, 171, 174, 174, 188, 188, 191, 191, 200, 200, 209, 209, 219, 219, 226, 226, 249, 249, 271, 271, 276, 276, 284, 284, 290, 290, 303, 303, 315, 315, 329, 329, 341, 341, 355, 355, 367, 367, 391, 391, 415, 415, 418, 418, 470, 470, 501, 501, 517, 517, 555, 555, 678, 678, 690, 690, 699, 699, 715, 715, 732, 732, 770, 770, 777, 777, 783, 783, 792, 792, 820, 820, 880, 880, 887, 887, 911, 911], "q = (1/2, 1/2, 0)": [98, 98, 111, 111, 115, 115, 125, 125, 137, 137, 141, 141, 143, 143, 154, 154, 166, 166, 174, 174, 180, 180, 191, 191, 197, 197, 204, 204, 210, 210, 226, 226, 228, 228, 244, 244, 252, 252, 261, 261, 264, 264, 278, 278, 302, 302, 319, 319, 334, 334, 350, 350, 362, 362, 372, 372, 385, 385, 414, 414, 424, 424, 465, 465, 495, 495, 510, 510, 555, 555, 677, 677, 692, 692, 698, 698, 715, 715, 724, 724, 772, 772, 777, 777, 788, 788, 791, 791, 823, 823, 880, 880, 889, 889, 912, 912], "q = (0, 1/2, 1/2)": [99, 99, 107, 107, 115, 115, 128, 128, 128, 128, 138, 138, 143, 143, 147, 147, 159, 159, 173, 173, 174, 174, 187, 187, 187, 187, 201, 201, 201, 201, 217, 217, 228, 228, 245, 245, 266, 266, 285, 285, 285, 285, 296, 296, 304, 304, 308, 308, 333, 333, 343, 343, 347, 347, 365, 365, 393, 393, 415, 415, 422, 422, 468, 468, 504, 504, 515, 515, 555, 555, 678, 678, 685, 685, 703, 703, 717, 717, 726, 726, 771, 771, 777, 777, 782, 782, 802, 802, 812, 812, 883, 883, 889, 889, 908, 908], "q = (1/2, 1/2, 1/2)": [105, 105, 105, 105, 114, 114, 117, 117, 137, 137, 140, 140, 149, 149, 154, 154, 165, 165, 178, 178, 182, 182, 190, 190, 192, 192, 206, 206, 211, 211, 226, 226, 228, 228, 248, 248, 253, 253, 262, 262, 270, 270, 274, 274, 288, 288, 322, 322, 331, 331, 352, 352, 359, 359, 376, 376, 383, 383, 422, 422, 422, 422, 462, 462, 499, 499, 508, 508, 555, 555, 677, 677, 687, 687, 703, 703, 711, 711, 727, 727, 771, 771, 777, 777, 784, 784, 805, 805, 812, 812, 886, 886, 889, 889, 909, 909]}, "dispersion_cm-1": {"(ζ, 0, 0)": {"ζ = 0": [0, 0, 0, 90, 104, 105, 111, 117, 124, 131, 135, 142, 152, 153, 158, 159, 164, "…", 873, 882, 889, 906, 987], "ζ = 1/4*": [45, 46, 80, 89, 104, 111, 116, 123, 128, 136, 140, 143, 149, 149, 157, "…", 868, 885, 893, 909, 987], "ζ = 1/2": [77, 77, 90, 98, 100, 110, 118, 122, 133, 136, 144, 149, 150, 159, 164, "…", 864, 887, 895, 912, 986]}, "(0, ζ, 0)": {"ζ = 0": [0, 0, 0, 90, 104, 105, 111, 117, 124, 131, 135, 142, 152, 153, 158, 159, 164, "…", 882, 888, 889, 906, 912], "ζ = 1/4*": [55, 69, 90, 96, 97, 120, 128, 129, 130, 131, 141, 141, 144, 148, 151, "…", 886, 889, 896, 897, 913], "ζ = 1/2": [93, 93, 105, 105, 116, 116, 123, 123, 127, 127, 137, 137, 146, 146, 150, 150, 154, 154, 171, 171, 174, 174, 188, 188, 191, 191, 200, 200, 209, 209, "…", 792, 792, 820, 820, 880, 880, 887, 887, 911, 911]}, "(0, 0, ζ)": {"ζ = 0": [0, 0, 0, 90, 104, 105, 112, 117, 124, 131, 135, 142, 152, 158, 158, 164, 168, "…", 882, 888, 889, 906, 913], "ζ = 1/4*": [30, 32, 49, 85, 86, 100, 120, 124, 125, 133, 135, 143, 153, 153, 158, "…", 878, 891, 892, 907, 912], "ζ = 1/2": [59, 59, 63, 63, 87, 87, 125, 125, 133, 133, 139, 139, 150, 150, 153, 153, 162, 162, 177, 177, 185, 185, 194, 194, 198, 198, 200, 200, 209, 209, "…", 806, 806, 817, 817, 874, 874, 894, 894, 908, 908]}}, "density_of_states": {"bin_width_cm-1": 50, "percent_of_modes": [0, 3, 11, 13, 10, 10, 7, 6, 4, 3, 3, 2, 0, 5, 5, 7, 3, 4, 2, 0]}, "mean_frequency_cm-1": 406, "mean_frequency_by_element_cm-1": {"Na": 200, "Be": 664, "Ge": 305, "O": 470}, "debye_temperature_of_the_mean_frequency_K": 779, "widest_gap_cm-1": 90, "branch_groups": [{"branches": 62, "range_cm-1": [0, 446], "kinetic_energy_percent": {"O": 43, "Na": 39, "Ge": 15}}, {"branches": 6, "range_cm-1": [462, 525], "kinetic_energy_percent": {"O": 89}}, {"branches": 2, "range_cm-1": [554, 559], "kinetic_energy_percent": {"Be": 87, "O": 12}}, {"branches": 10, "range_cm-1": [649, 750], "kinetic_energy_percent": {"O": 51, "Be": 40}}, {"branches": 16, "range_cm-1": [759, 987], "kinetic_energy_percent": {"O": 67, "Be": 26}}], "zero_point_energy_meV_per_atom": 75.5, "vibrational_free_energy_meV_per_atom": {"50 K": 75, "100 K": 74, "200 K": 66, "298 K": 51, "600 K": -29, "1000 K": -190}, "vibrational_entropy_J_per_K_mol_atoms": {"50 K": 0.8, "100 K": 4.1, "200 K": 11.5, "298 K": 17.9, "600 K": 32.3, "1000 K": 44.2}, "isochoric_heat_capacity_J_per_K_mol_atoms": {"50 K": 2.3, "100 K": 7.4, "200 K": 14.1, "298 K": 17.9, "600 K": 22.5, "1000 K": 24.0}, "isochoric_specific_heat_at_298_K_J_per_g_K": 0.749, "mean_on_site_force_constant_N_per_m": {"Na": 62, "Be": 254, "Ge": 615, "O": 265}, "rms_displacement_along_one_axis_at_298_K_Å": {"Na": 0.111, "Be": 0.079, "Ge": 0.067, "O": 0.088}, "rms_displacement_along_one_axis_at_0_K_Å": {"Na": 0.065, "Be": 0.059, "Ge": 0.035, "O": 0.057}, "rms_displacement_by_axis_at_298_K_Å": {"Na": {"a": 0.09, "b": 0.115, "c": 0.125}, "Be": {"a": 0.079, "b": 0.079, "c": 0.078}, "Ge": {"a": 0.063, "b": 0.068, "c": 0.069}, "O": {"a": 0.079, "b": 0.091, "c": 0.094}}}, "ground_state": {"method": "r²SCAN", "program": "dft", "energy_above_hull_meV_per_atom": 0, "magnetic_order": "none"}, "notes_on_the_results": {"notes": ["The zone's boundary is listed only where a wave doubles the cell. The softest mode there has 38% of its kinetic energy on Ge, 33% on O and 25% on Na, and moves the atoms mostly along b."]}, "run_times": {"this_property": ["r²SCAN single point (32 atoms, 32 k-points): 21 s on 4 vCPUs (AMD EPYC).", "r²SCAN single point, 216 runs: from 7 s (32 atoms, 32 k-points) to 25 s (64 atoms, 16 k-points) on 16 vCPUs (AMD EPYC), summing to 54 min.", "r²SCAN DFPT permittivity and Born charges with their ground state (32 atoms, 32 k-points, further k-points of its own for the field's response): 23 s on 16 vCPUs (AMD EPYC).", "phonopy, phonon spectrum and thermal properties from given force constants (32 atoms): 11 s on 4 vCPUs (AMD EPYC).", "phonopy, phonon density of states from given force constants (32 atoms): 4 s on 4 vCPUs (AMD EPYC).", "phonopy, phonon dispersion from given force constants (32 atoms): 2 s on 4 vCPUs (AMD EPYC).", "Together these used 15 vCPU-hours."]}}